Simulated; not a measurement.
{"formula": "PtRhSbO6", "space_group": "P-31c", "property": "electric field gradients and quadrupole couplings", "method": {"name": "r²SCAN", "program": "dft", "known_error": "In our tests on 74 crystals, 83 quadrupole couplings of various elements lay typically 10% from the measured ones, and within 25% four times in five, though small ones can be far off."}, "notes": ["The gradients are for atoms at rest. Vzz is the tensor's principal value of largest size. A coupling is the size of eQVzz/h, for the isotope's tabulated quadrupole moment Q (Stone, IAEA, INDC(NDS)-0833, 2021).", "Spin–orbit coupling is left out, which can move the gradients at and beside Pt and Sb. In our tests it moved some heavy elements' by next to nothing, and Bi's in Bi₂Se₃ by over half."], "caution": "The crystal's structure or ground state is in some doubt; see the notes after the results.", "structure": {"cell": {"a": 5.143, "c": 8.589}, "sites": [["Pt", "2c", "1/3", "2/3", 0.25], ["Rh", "2b", 0, 0, 0], ["Sb", "2d", "2/3", "1/3", 0.25], ["O", "12i", 0.0029, 0.3452, 0.6256]], "relaxed_in": "r²SCAN", "starting_structure": "a calculated one from the Alexandria database"}, "values": {"sites": {"Pt": {"Vzz_1e21_V_per_m2": null}, "Rh": {"Vzz_1e21_V_per_m2": -3.52, "asymmetry": 0.0}, "Sb": {"Vzz_1e21_V_per_m2": 5.79, "asymmetry": 0.0, "Vzz_axis": "along c", "isotope": "121Sb", "quadrupole_coupling_size_MHz": 76.1, "highest_NQR_line_MHz": 22.8}, "O": {"Vzz_1e21_V_per_m2": -16.2, "asymmetry": 0.25, "isotope": "17O", "quadrupole_coupling_size_MHz": 10.0, "highest_NQR_line_MHz": 2.96}}}, "ground_state": {"method": "r²SCAN", "program": "dft", "energy_above_hull_meV_per_atom": 89, "magnetic_order": "none"}, "notes_on_the_results": {"notes": ["In 10²¹ V/m², Vzz comes out as −6.55 (asymmetry 0.00) at Pt. That isn't given as a value, since it's what is left of large parts that cancel, on which our codes have disagreed.", "By Löwdin's projections, Sb's p orbital along the axis of Vzz holds 0.57 electrons, and the two across it 0.59 each on average. These counts move charge from anions to cations, so they compare only between sites with like neighbours, and to about 0.03 electron. In our tests an imbalance of under 0.2 electron followed the gradient poorly.", "The remaining notes are on the crystal's structure and ground state.", "In our tests on compounds of Rh, Ir, Pd, Pt or Au with oxygen or a halogen, so narrow a gap in r²SCAN was typically 45 to 65% narrower than HSE06's, which may itself be too wide."]}, "run_times": {"this_property": ["r²SCAN single point with electric field gradients (18 atoms, 245 k-points): 13 s on 4 vCPUs (AMD EPYC).", "r²SCAN single point (18 atoms, 245 k-points): 18 s on 4 vCPUs (AMD EPYC).", "Together these used 2.1 vCPU-minutes."]}}